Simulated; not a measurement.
{"formula": "CeBiOS2", "space_group": "P4/nmm", "property": "plasma frequency and Fermi velocity", "method": {"name": "r²SCAN+rVV10", "program": "The DFT code and BoltzTraP2 26.3.1", "known_error": "In our tests on 28 metals, its plasma frequencies missed the measured ones by 13% in the median and were mostly too high, most of all in the magnets Fe and FeSn, at 1.7 and 2.6 times the measured."}, "notes": ["BoltzTraP2 interpolated the bands from 14554 irreducible k-points. The sums over the Fermi surface are at 300 K, without spin–orbit coupling, averaged over magnetic domains. The plasma frequency is Drude's, unscreened. All electrons are taken to have one mean free path λ, which isn't calculated. Correlations that make electrons heavier are left out.", "These are the figures of the magnetic order that is given, and can change much with that order.", "Where Ce's 4f states lie at the Fermi level, their correlation can make the real velocity and plasma frequency far lower.", "The remaining notes are on the crystal's structure and ground state.", "r²SCAN leaves the 4f electron of trivalent Ce at the Fermi level, which can make an insulator a metal. A partly filled 4f shell has several states in r²SCAN, and a calculation can end in one that is up to 0.1 eV per atom above the lowest.", "r²SCAN+rVV10 can give a metal moments that are too large, or that the real one lacks, and can choose the wrong order."], "caution": "Some of these results are doubtful; see the notes after them.", "structure": {"origin_choice": 2, "cell": {"a": 3.995, "c": 13.593}, "sites": [["Ce", "2c", 0.25, 0.25, 0.0911], ["Bi", "2c", 0.25, 0.25, 0.6253], ["O", "2a", 0.75, 0.25, 0], ["S", "2c", 0.25, 0.25, 0.3855], ["S", "2c", 0.25, 0.25, 0.813]], "relaxed_in": "r²SCAN+rVV10", "starting_structure": "a calculated one from the Materials Project"}, "values": {"plasma_frequency_eV": 2.76, "rms_fermi_velocity_1e5_m_per_s": 2.79, "resistivity_times_mean_free_path_1e-16_ohm_m2": 35.2, "lowest_plasma_frequency_eV": 0.26, "highest_plasma_frequency_eV": 3.37, "resistivity_times_mean_free_path_along_best_axis_1e-16_ohm_m2": 23.8, "resistivity_times_mean_free_path_along_worst_axis_1e-16_ohm_m2": 935, "spin_polarisation_of_current_percent": -11}, "ground_state": {"method": "r²SCAN+rVV10", "program": "dft", "energy_above_hull_meV_per_atom": 6, "magnetic_order": "ferromagnetic", "kind_of_order_is_decided_in_this_method": false}, "notes_on_the_results": {"notes": ["The plasma frequency is 3.37 eV in the ab plane and 0.26 along c, with a root mean square of 2.76.", "The resistivity times λ is 23.8 × 10⁻¹⁶ Ω m² in the ab plane and 935 along c, with a harmonic mean of 35.2.", "The mean plasma frequency is 1.83 eV for the majority spin and 2.06 eV for the minority spin, which add in squares. In these sums the two spins have 0.74 and 0.07 states per eV and atom, with root-mean-square velocities of 1.95 and 6.85 × 10⁵ m/s. With one relaxation time, the current's spin polarisation is 11%, in favour of the minority spin.", "These figures aren't quite converged: between the two densest k-meshes that were used, the lowest, the middle and the highest plasma frequency differ by 0.05, 0.05 and 0.04 eV, and their root mean square by 1%.", "The remaining notes are on the crystal's structure and ground state.", "The magnetic order is undecided, since the lowest states are too close to rank with confidence.", "A distortion to a lower symmetry strains the crystal by up to 0.4%, which is averaged out in the structure that is given."]}, "run_times": {"this_property": ["r²SCAN+rVV10 single point with band energies, 29 runs (10 atoms, 396 k-points, spin-polarised): from 89 s (bands at 320 k-points) to 3.4 min (bands at 1,040 k-points) on 16 vCPUs (AMD EPYC), summing to 72 min.", "BoltzTraP2, band interpolation and Boltzmann transport, 4 runs (10 atoms, 10 bands): from 8 s (104 irreducible k-points) to 33 s (1,887 irreducible k-points) on 4 vCPUs (AMD EPYC), summing to 59 s.", "BoltzTraP2, band interpolation and Boltzmann transport, 2 runs (10 atoms, 10 bands): 1.7 min (5,184 irreducible k-points) and 16 min (14,554 irreducible k-points) on 32 vCPUs (AMD EPYC).", "Together these used 29 vCPU-hours."]}}